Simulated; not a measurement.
{"title": "Co-reactant's ligand exchange, on α-cristobalite SiO₂(101) with 4.9 single silanols per nm²: first WF₆ binds at O–H and loses F as HF; then H₂O replaces the grafted group's F with OH, releasing HF (twice); and in this step H₂O replaces the grafted group's F with OH, releasing HF", "sort": "co-reactant's ligand exchange", "process": "Steps of this sort occur in a co-reactant's half-cycle of atomic layer deposition. These molecules and this surface are one of many combinations that were calculated for comparison, and need not be a working process.", "equation": "O–WF₃(OH)₂* + H₂O → O–WF₂(OH)₃* + HF", "notation": "A star marks what is bound to the surface. The atoms before a grafted atom count the surface's hydrogens that its ligands have taken, and it may be bonded to more.", "surface": "α-cristobalite SiO₂(101) with 4.9 single silanols per nm², carrying the product of O–H* + WF₆ → O–WF₅* + HF, and then of O–WF₅* + H₂O → O–WF₄(OH)* + HF, and then of O–WF₄(OH)* + H₂O → O–WF₃(OH)₂* + HF. Its W atom is bonded to one O of the face's own", "molecules": ["WF₆, tungsten hexafluoride", "H₂O, water", "HF, hydrogen fluoride"], "series": [{"series": "on α-cristobalite SiO₂(101) with 4.9 single silanols per nm²: first MF₆ binds at O–H and loses F as HF; then H₂O replaces the grafted group's F with OH, releasing HF (twice); and in this step H₂O replaces the grafted group's F with OH, releasing HF", "what_changes": "the central atom M", "here": "W"}, {"series": "on α-cristobalite SiO₂(101) with 4.9 single silanols per nm²: H₂O replaces one F of grafted WF₆ after another", "what_changes": "the number of ligands already replaced", "here": 2}], "method": {"slab": "The slab was cut from the bulk crystal, with two sheets of tetrahedra. Its lowest layers are held at the bulk's places, and their cut bonds are capped with H. Its top was annealed with the learned potential PET-MAD-S 1.6, and r²SCAN+rVV10 then chose among several forms. The cell has r²SCAN+rVV10's own lattice constants. For this record DFT relaxed all but the 40 held atoms of the slab's 119 (WSi₃₂H₁₇O₆₆F₃), in a periodic cell of 12.86 by 12.86 Å at 99° (1.63 nm²) that is 27.5 Å high. Any DFT that went into making the slab beforehand, as for its lattice constants, was done in our DFT code, another plane-wave PAW code.", "dft": "Plane-wave PAW DFT in VASP 6.6.1, with a cutoff of 500 eV, the Γ point alone, Gaussian smearing of 0.01 eV and a dipole correction. Each gas is one molecule in a box, at the same cutoff. The PAW datasets are VASP's F_GW_new, H_GW, O_GW_new, Si and W_sv_GW, whose projectors are applied in real space on slabs. Structures were converged on r²SCAN+rVV10's own forces, to 0.03 eV/Å unless a doubt says otherwise, by our optimiser, in which a learned potential only chooses the next point. Each energy is then a single point from a fresh start, with its total moment held at a whole number. Where a closed shell on a slab had orbitals that polarise easily, or a narrow gap, a start with opposed moments was tried too, and a triplet if that won, if the gap was narrow or, in r²SCAN+rVV10, if one atom had filled and empty levels close together. A molecule with a small gap was tried at other total moments. Other methods began from r²SCAN+rVV10's moments, and on a slab kept an open shell's total. The lowest state is given, and that search can miss a lower one. The values in HSE06-D3(BJ), rev-vdW-DF2 and RPBE are such single points on r²SCAN+rVV10's structures, and not those methods' own minima or saddles. RPBE has no dispersion term, so can put a state that dispersion binds, as it does a large adsorbed molecule, far too high. Short launches in RPBE start each run, seed its spins, and print the charges of r²SCAN+rVV10's orbitals, which they then hold still. Their energies and forces, of which VASP can warn, aren't used.", "search": "Paths were searched with the potential PET-MAD (PET-MAD-S 1.6, learned from r²SCAN without spin), with D3(BJ) added. From 6 choices of reacting atoms it relaxed 224 poses with the bonds half made, tried to climb from 33 of them to saddles, and drove the bonds from 20 other starts, and found 39 paths, repeats included. The choices were of these sorts: at the grafted W, with the molecule's hydrogen going straight to the F; at the grafted W, with the molecule's proton passed on by an OH bonded to one Si. A second learned potential made 180 further searches for saddles and relaxed 200 poses of the adsorbed gas. The path that is given began as the second potential's proposal. 6 of the lowest paths were then tried in DFT. The record gives one that runs downhill from the gas if there is one, and otherwise the lowest, preferring those without side reactions. Each saddle has a negative curvature in DFT, and was followed down on both sides. A lower path, or another reaction altogether, may exist. Any barrier between the gas and the path's start wasn't searched for in DFT.", "clusters": "A value “on a cluster” is the slab's in HSE06-D3(BJ), plus the named method's less HSE06-D3(BJ)'s on H5F3O4W, which is cut from each structure around the reacting atoms, with H on its 1 cut bonds. A gas is its own cluster. Those runs are PySCF's, all-electron and scalar-relativistic (X2C), with density fitting and no counterpoise correction. The functionals are in x2c-TZVPPall with added diffuse functions, and the VV10 and rVV10 terms are evaluated on densities that were converged without them. Whatever the cluster leaves out, such as most of a molecule's binding by dispersion, stays the hybrid's. As a test of the cut, the change from r²SCAN+rVV10 to HSE06-D3(BJ) in the barrier differs by 0.04 eV between cluster and slab, or 4% of that value. In six other cases, ωB97M-V's values on a cluster lay a mean 0.07 eV (6%) from its values on the whole slab in our DFT code, mostly binding more, and 0.19 eV (25%) for one adsorption.", "zero_point_terms": "They are harmonic, from the vibrations of 12 atoms at and around the reacting bonds, with all the others held. Each is for r²SCAN+rVV10's own states, and needn't suit a method whose value is between others. DFT's are from central differences of 0.03 Å, which soften the turning of an X–H, so that a free H₂'s or HF's reads up to about 200i cm⁻¹. "}, "known_errors": ["This sort of step missed our check against measurements. Against 4 measured apparent activation energies, of silanes with silica's OH and of water with Al–CH₃, with zero-point terms added, r²SCAN+rVV10 was off by 0.27 eV on average (31% of their mean size), and too low in 2. On the same structures the error was 0.26 eV (30%) in HSE06-D3(BJ), 0.28 eV (33%) in rev-vdW-DF2, 0.48 eV (56%) in RPBE. Of 5 differences over 0.3 eV between those cases, r²SCAN+rVV10 had the right sign in 3, and was off by 0.45 eV (55%) on average. One reference was measured in supercritical CO₂, and one is our slope through two measured rates. No barrier of a metal precursor, or on a nitride, was checked. As a rough test of energies, one molecule's ligand exchanges in r²SCAN+rVV10 released this share of a whole cycle's measured heat, which includes the film's condensation: 72% for Al₂O₃. These checks, and any counts of repeated searches, are from calculations in our DFT code, another code. On our DFT code's structures for 81 cases, VASP's barriers and energies differed from that code's by a mean 0.016 eV in r²SCAN+rVV10 (1.4% of their mean size), by 0.009 eV or less in HSE06-D3(BJ) and RPBE (under 1%), and by 0.031 eV in rev-vdW-DF2 (3%). In the 38 quickest of 64 cases that were repeated whole, r²SCAN+rVV10's values differed by a median 0.013 eV (1%). But three of those searches ended with another path or site, and had values up to fourfold, or 1.5 eV, apart.", "In 97 random steps of this kind, searched with one potential, a second search with twice the tries found a path more than 0.1 eV lower, or one with no barrier, in 16, where barriers averaged 0.9 eV. Three slower ones hadn't ended, and neither search can find a mechanism that wasn't among its routes.", "In our DFT code, a finer k-mesh moved barriers and reaction energies by under 0.01 eV on average (under 1%), and by 0.17 eV at most.", "Energies are electronic ones, extrapolated to no smearing, with no zero-point, thermal or entropy terms and no spin–orbit coupling. They hold for this slab and coverage, and the slab's size wasn't varied for this case."], "doubts": ["Some of these results are doubtful; see the notes after them."], "reacting_bonds": {"site_and_mechanism": "at the grafted W, with the molecule's hydrogen going straight to the F", "bonds_to_form": ["H121–F113", "W110–O120"], "bonds_to_break": ["O120–H121"], "bonds_free_to_break_or_stay": ["W110–F113"]}, "outcome": "One saddle was found on the path. The path's largest rise is from the adsorbed complex to the products apart.", "values": [{"quantity": "barrier", "definition": "The energy of the saddle less that of the adsorbed complex. The path itself starts 0.82 eV above the latter, and no barrier between those two was calculated.", "eV": {"r²SCAN+rVV10": 1.04, "HSE06-D3(BJ)": 1.19, "rev-vdW-DF2": 1.03, "RPBE": 1.14, "ωB97M-V on a cluster": 1.2}, "agreement": "The slab's 3 methods with dispersion span 0.16 eV, or 15% of r²SCAN+rVV10's value.", "zero_point_term_to_add_eV": {"r²SCAN+rVV10": -0.02}}, {"quantity": "saddle's energy from the gas", "definition": "The energy of the saddle less that of the reactants apart. It's negative where the saddle lies below the gas's level.", "eV": {"r²SCAN+rVV10": 0.2, "HSE06-D3(BJ)": 0.37, "rev-vdW-DF2": 0.22, "RPBE": 0.66, "ωB97M-V on a cluster": 0.38}, "agreement": "The slab's 3 methods with dispersion agree on the sign, and span 0.17 eV, or 85% of r²SCAN+rVV10's value. RPBE, without dispersion, has the same sign as r²SCAN+rVV10.", "zero_point_term_to_add_eV": {"r²SCAN+rVV10": 0.09}}, {"quantity": "reverse barrier", "definition": "The energy of the saddle less that of the path's end.", "eV": {"r²SCAN+rVV10": 0.42, "HSE06-D3(BJ)": 0.54, "rev-vdW-DF2": 0.44, "RPBE": 0.55, "ωB97M-V on a cluster": 0.48}, "agreement": "The slab's 3 methods with dispersion span 0.12 eV, or 29% of r²SCAN+rVV10's value.", "zero_point_term_to_add_eV": {"r²SCAN+rVV10": 0.07}}, {"quantity": "largest rise", "definition": "Each method's own largest rise from one state to a later one, between the reactants and the products, among the states that it calculated. In r²SCAN+rVV10 it's from the adsorbed complex to the products apart.", "eV": {"r²SCAN+rVV10": 1.23, "HSE06-D3(BJ)": 1.2, "rev-vdW-DF2": 1.17, "RPBE": 1.14, "ωB97M-V on a cluster": 1.22}, "agreement": "The slab's 3 methods with dispersion span 0.06 eV, or 5% of r²SCAN+rVV10's value.", "zero_point_term_to_add_eV": {"r²SCAN+rVV10": -0.15}}, {"quantity": "adsorption energy", "definition": "The energy of the adsorbed complex less that of the reactants apart. It's negative where the gas binds, before it reacts. Only places near the reacting sites were searched.", "eV": {"r²SCAN+rVV10": -0.84, "HSE06-D3(BJ)": -0.82, "rev-vdW-DF2": -0.8, "RPBE": -0.49, "ωB97M-V on a cluster": -0.82}, "agreement": "The slab's 3 methods with dispersion agree on the sign, and span 0.04 eV, or 5% of r²SCAN+rVV10's value. RPBE, without dispersion, has the same sign as r²SCAN+rVV10.", "zero_point_term_to_add_eV": {"r²SCAN+rVV10": 0.11}}, {"quantity": "reaction energy", "definition": "The energy of the products apart less that of the reactants apart. It's negative where the step releases energy. The surface after was relaxed from this path's end, and may not be in its lowest form.", "eV": {"r²SCAN+rVV10": 0.39, "HSE06-D3(BJ)": 0.37, "rev-vdW-DF2": 0.37, "RPBE": 0.43, "ωB97M-V on a cluster": 0.41}, "agreement": "The slab's 3 methods with dispersion agree on the sign, and span 0.02 eV, or 5% of r²SCAN+rVV10's value. RPBE, without dispersion, has the same sign as r²SCAN+rVV10.", "zero_point_term_to_add_eV": {"r²SCAN+rVV10": -0.04}}, {"quantity": "reaction energy to the lowest product found", "definition": "The same equation's energy, to the lowest product of a separate search over sites and conformers, which a learned potential proposed and DFT relaxed. No path to that product was calculated. This case's series take this value. Its route or site, before it relaxed: at the grafted W, with the molecule's hydrogen going straight to the F. In it W110 is bonded to O114, O120, O104, O117, F112 and F113; O120 is bonded to H122 and W110.", "eV": {"r²SCAN+rVV10": 0.31, "HSE06-D3(BJ)": 0.3, "rev-vdW-DF2": 0.31, "RPBE": 0.41}, "agreement": "The slab's 3 methods with dispersion agree on the sign, and span 0.01 eV, or 3% of r²SCAN+rVV10's value. RPBE, without dispersion, has the same sign as r²SCAN+rVV10."}, {"quantity": "reaction energy before anything leaves", "definition": "The energy of the path's end less that of the reactants apart.", "eV": {"r²SCAN+rVV10": -0.22, "HSE06-D3(BJ)": -0.17, "rev-vdW-DF2": -0.21, "RPBE": 0.1, "ωB97M-V on a cluster": -0.1}, "agreement": "The slab's 3 methods with dispersion agree on the sign, and span 0.05 eV, or 23% of r²SCAN+rVV10's value. RPBE, without dispersion, has the opposite sign to r²SCAN+rVV10.", "zero_point_term_to_add_eV": {"r²SCAN+rVV10": 0.02}}, {"quantity": "desorption energy of what leaves", "definition": "The energy of the products apart less that of the path's end. It includes the surface's relaxation afterwards, and no barrier to it was searched for.", "eV": {"r²SCAN+rVV10": 0.61, "HSE06-D3(BJ)": 0.55, "rev-vdW-DF2": 0.58, "RPBE": 0.32, "ωB97M-V on a cluster": 0.5}, "agreement": "The slab's 3 methods with dispersion agree on the sign, and span 0.06 eV, or 10% of r²SCAN+rVV10's value. RPBE, without dispersion, has the same sign as r²SCAN+rVV10.", "zero_point_term_to_add_eV": {"r²SCAN+rVV10": -0.07}}], "rate_constants": {"about": "log₁₀ of rates in s⁻¹ over one saddle at one site, by harmonic transition-state theory. Each takes its method's energies, and r²SCAN+rVV10's quantum vibrations of the atoms that the zero-point terms cover, with those under 50 cm⁻¹ raised to that. The spread is that of the methods with dispersion. It isn't the whole error, since tunnelling, other paths, anharmonic motion and the other atoms' entropy are left out. None is given where a barrier is too low for the theory, or from a molecule that the method binds by under 3kT. They haven't been checked against measurements, and aren't rates of growth or etching.", "tables": [{"of": "From the gas over the saddle. It's for a free site and an ideal gas at 1 Torr, and holds while adsorbed molecules mostly desorb again. None is given where they would mostly fill the site. The products lie above this saddle, so the whole step can be far slower.", "rates": [{"celsius": 100, "log10_per_second": {"r²SCAN+rVV10": -1.9, "HSE06-D3(BJ)": -4.2, "rev-vdW-DF2": -2.3, "RPBE": -8.1, "ωB97M-V on a cluster": -4.4}, "spread_in_decades": 2.5}, {"celsius": 200, "log10_per_second": {"r²SCAN+rVV10": -1.2, "HSE06-D3(BJ)": -3.0, "rev-vdW-DF2": -1.5, "RPBE": -6.1, "ωB97M-V on a cluster": -3.1}, "spread_in_decades": 1.9}, {"celsius": 300, "log10_per_second": {"r²SCAN+rVV10": -0.8, "HSE06-D3(BJ)": -2.2, "rev-vdW-DF2": -1.0, "RPBE": -4.8, "ωB97M-V on a cluster": -2.4}, "spread_in_decades": 1.6}, {"celsius": 400, "log10_per_second": {"r²SCAN+rVV10": -0.4, "HSE06-D3(BJ)": -1.7, "rev-vdW-DF2": -0.6, "RPBE": -3.9, "ωB97M-V on a cluster": -1.8}, "spread_in_decades": 1.4}]}, {"of": "From the adsorbed complex over the saddle. The molecule can desorb instead, so this doesn't rank gases by how readily they react. The products lie above this saddle, so the whole step can be far slower.", "rates": [{"celsius": 100, "log10_per_second": {"r²SCAN+rVV10": -1.6, "HSE06-D3(BJ)": -3.6, "rev-vdW-DF2": -1.4, "RPBE": -3.0, "ωB97M-V on a cluster": -3.7}, "spread_in_decades": 2.3}, {"celsius": 200, "log10_per_second": {"r²SCAN+rVV10": 1.3, "HSE06-D3(BJ)": -0.3, "rev-vdW-DF2": 1.4, "RPBE": 0.2, "ωB97M-V on a cluster": -0.4}, "spread_in_decades": 1.8}, {"celsius": 300, "log10_per_second": {"r²SCAN+rVV10": 3.1, "HSE06-D3(BJ)": 1.8, "rev-vdW-DF2": 3.3, "RPBE": 2.2, "ωB97M-V on a cluster": 1.7}, "spread_in_decades": 1.6}, {"celsius": 400, "log10_per_second": {"r²SCAN+rVV10": 4.4, "HSE06-D3(BJ)": 3.3, "rev-vdW-DF2": 4.5, "RPBE": 3.7, "ωB97M-V on a cluster": 3.2}, "spread_in_decades": 1.3}]}, {"of": "Backwards from the path's end over the saddle. The molecule can desorb instead, so this doesn't rank gases by how readily they react.", "rates": [{"celsius": 100, "log10_per_second": {"r²SCAN+rVV10": 5.5, "HSE06-D3(BJ)": 3.8, "rev-vdW-DF2": 5.2, "RPBE": 3.6, "ωB97M-V on a cluster": 4.6}, "spread_in_decades": 1.7}, {"celsius": 200, "log10_per_second": {"r²SCAN+rVV10": 6.8, "HSE06-D3(BJ)": 5.5, "rev-vdW-DF2": 6.6, "RPBE": 5.4, "ωB97M-V on a cluster": 6.2}, "spread_in_decades": 1.3}, {"celsius": 300, "log10_per_second": {"r²SCAN+rVV10": 7.7, "HSE06-D3(BJ)": 6.6, "rev-vdW-DF2": 7.5, "RPBE": 6.5, "ωB97M-V on a cluster": 7.1}, "spread_in_decades": 1.1}, {"celsius": 400, "log10_per_second": {"r²SCAN+rVV10": 8.3, "HSE06-D3(BJ)": 7.4, "rev-vdW-DF2": 8.1, "RPBE": 7.3, "ωB97M-V on a cluster": 7.8}, "spread_in_decades": 0.9}]}]}, "notes": ["HSE06-D3(BJ)'s exact exchange is on VASP's coarser grid (PRECFOCK = Fast). "], "states": {"about": "All of these are r²SCAN+rVV10's, unless a key names another method. An atom's number is its place in the cell, and a bonded neighbour is any atom within about 1.3 times the sum of the covalent radii, which at a saddle can be a mere contact. Energies count from the surface before the step, with any arriving gas far away. An imaginary wavenumber is from DFT's curvature along a direction that the optimiser's model gave, so its size is roughly a lower limit. Stiff vibrations are the harmonic ones above 1300 cm⁻¹, of the atoms around the reacting bonds alone. A slab's gap and edges are those of the whole thin slab at its k-points, surface states and underside included, so they aren't the material's own. Where a molecule has no bound empty level, its LUMO is a state of its box. The dipole is the whole cell's, and is positive where its positive end is on top. Bader's charges are from VASP's smooth valence density, in basins that critic2 found, and in tests lay up to 0.23 e from those of our DFT code (about 6% of Si's, and 10% of H's). ", "in_order": [{"state": "the surface before the step", "is": "a minimum", "lengths_Å": {"W110–F113": 1.9}, "stiff_vibrations_per_cm": [3435, 3470], "bonded_neighbours_Å": {"W110": "O114 1.82, O104 1.88, O117 1.90, F111 1.85, F112 1.87, F113 1.90", "F113": "W110 1.90"}, "bader_charges_e": {"W110": 3.31, "F113": -0.66}, "gap_eV": {"r²SCAN+rVV10": 4.34, "HSE06-D3(BJ)": 5.52}, "band_edges_from_the_vacuum_eV": {"r²SCAN+rVV10": {"highest_filled": -8.56, "lowest_empty": -4.22}, "HSE06-D3(BJ)": {"highest_filled": -9.49, "lowest_empty": -3.97}}, "dipole_e_Å": -0.53}, {"state": "the arriving gas", "is": "a molecule of H₂O", "lengths_Å": {"O120–H121": 0.96}, "stiff_vibrations_per_cm": [1629, 3778, 3882], "bonded_neighbours_Å": {"O120": "H121 0.96, H122 0.96", "H121": "O120 0.96"}, "bader_charges_e": {"O120": -1.25, "H121": 0.62}, "homo_lumo_gap_eV": {"r²SCAN+rVV10": 7.19, "HSE06-D3(BJ)": 7.95}}, {"state": "the adsorbed complex", "is": "a minimum off the path, the lowest that was found with the gas whole, which may lie at another site", "energy_eV": -0.84, "lengths_Å": {"O120–H121": 0.99, "H121–O105": 1.71, "O120–H118": 1.74}, "stiff_vibrations_per_cm": [1652, 3304, 3351, 3518, 3806], "bonded_neighbours_Å": {"O105": "H108 0.96, Si82 1.65", "H118": "O98 0.99", "O120": "H122 0.96, H121 0.99", "H121": "O120 0.99"}, "bader_charges_e": {"O105": -1.47, "H118": 0.69, "O120": -1.33, "H121": 0.7, "sum over the atoms from the gas": 0.03}, "gap_eV": {"r²SCAN+rVV10": 4.39, "HSE06-D3(BJ)": 5.59}, "dipole_e_Å": -0.3}, {"state": "the path's start", "is": "a minimum", "energy_eV": -0.02, "lengths_Å": {"H121–F113": 2.04, "W110–O120": 2.31, "O120–H121": 0.97, "W110–F113": 2.08}}, {"state": "the saddle", "is": "a saddle", "energy_eV": 0.2, "lengths_Å": {"H121–F113": 1.4, "W110–O120": 2.19, "O120–H121": 1.03, "W110–F113": 2.77}, "angles_deg": {"O120–H121–F113": 148, "W110–F113–H121": 63, "H121–O120–W110": 94, "F113–W110–O120": 55}, "stiff_vibrations_per_cm": [1563, 2580, 2684, 3753, 3765], "bonded_neighbours_Å": {"W110": "O117 1.80, O104 1.85, O114 1.87, O120 2.19, F112 1.88, F111 1.89", "F113": "none", "O120": "H122 0.97, H121 1.03, W110 2.19", "H121": "O120 1.03"}, "bader_charges_e": {"W110": 3.19, "F113": -0.79, "O120": -1.26, "H121": 0.69}, "gap_eV": {"r²SCAN+rVV10": 3.78, "HSE06-D3(BJ)": 4.97}, "dipole_e_Å": 0.14}, {"state": "the path's end", "is": "a minimum", "energy_eV": -0.22, "lengths_Å": {"H121–F113": 1.04, "W110–O120": 2.01, "O120–H121": 1.33, "W110–F113": 3.71}, "stiff_vibrations_per_cm": [1369, 1960, 2899, 3780, 3807], "bonded_neighbours_Å": {"W110": "O117 1.81, O104 1.87, O114 1.87, O120 2.01, F111 1.87, F112 1.89", "F113": "H121 1.04", "O120": "H122 0.96, W110 2.01", "H121": "F113 1.04"}, "bader_charges_e": {"W110": 3.25, "F113": -0.79, "O120": -1.24, "H121": 0.73}, "gap_eV": {"r²SCAN+rVV10": 3.97, "HSE06-D3(BJ)": 5.14}, "dipole_e_Å": -0.17}, {"state": "the surface after the step", "is": "a minimum", "lengths_Å": {"W110–O120": 1.97}, "stiff_vibrations_per_cm": [3509, 3774, 3827], "bonded_neighbours_Å": {"W110": "O117 1.84, O104 1.85, O114 1.86, O120 1.97, F111 1.89, F112 1.90", "O120": "H122 0.96, W110 1.97"}, "bader_charges_e": {"W110": 3.24, "O120": -1.23}, "gap_eV": {"r²SCAN+rVV10": 4.02, "HSE06-D3(BJ)": 5.19}, "band_edges_from_the_vacuum_eV": {"r²SCAN+rVV10": {"highest_filled": -8.02, "lowest_empty": -4.0}, "HSE06-D3(BJ)": {"highest_filled": -8.94, "lowest_empty": -3.75}}, "dipole_e_Å": 0.08}, {"state": "the leaving gas", "is": "a molecule of HF", "lengths_Å": {"H121–F113": 0.92}, "stiff_vibrations_per_cm": [4044], "bonded_neighbours_Å": {"F113": "H121 0.92", "H121": "F113 0.92"}, "bader_charges_e": {"F113": -0.74, "H121": 0.74}, "homo_lumo_gap_eV": {"r²SCAN+rVV10": 9.72, "HSE06-D3(BJ)": 10.72}}]}, "structures": {"about": "Positions in Å of the reacting groups and the atoms that hold them, with the vacuum along +z. The slab is periodic in its plane, so two bonded atoms may be printed a cell apart. The minima and saddles are r²SCAN+rVV10's.", "the path's start": "O104 4.84 11.65 14.21; W110 5.08 11.03 15.95; F111 5.79 11.17 17.72; F112 3.56 11.95 16.57; F113 3.55 9.86 15.15; O114 6.34 12.45 15.83; O117 6.13 9.61 15.53; O120 4.14 9.51 17.41; H121 3.23 9.38 17.10; H122 4.12 9.92 18.28", "the saddle": "O104 4.95 11.66 14.24; W110 5.40 11.13 15.95; F111 6.11 11.23 17.70; F112 3.94 12.17 16.51; F113 3.26 9.64 15.02; O114 6.84 12.32 15.71; O117 6.14 9.58 15.41; O120 4.22 9.75 17.16; H121 3.57 9.52 16.39; H122 3.75 10.25 17.83", "the path's end": "O104 5.06 11.72 14.29; W110 5.81 11.26 15.94; F111 6.62 11.04 17.61; F112 4.99 12.82 16.64; F113 2.85 9.16 15.21; O114 7.41 12.12 15.46; O117 6.15 9.57 15.40; O120 4.12 10.48 16.70; H121 3.39 9.70 15.92; H122 3.61 11.11 17.22"}, "notes_on_the_results": {"doubts": ["The path's start lies 0.82 eV above the adsorbed complex. No path up to it was converged, so a higher saddle may lie there. Or a much easier way may start from that complex."]}, "run_times": ["search for the lowest product with the learned potential PET-MAD and D3(BJ), 4 runs (119 to 122 atoms): 458 to 706 s each on 16 vCPUs (AMD EPYC, Intel Xeon).", "first guesses at the step's saddles with the learned potential PET-MAD and D3(BJ), 4 runs (119 to 122 atoms): 433 to 653 s each on 16 vCPUs (AMD EPYC).", "relaxations with a learned potential, and not DFT, 5 runs (117 to 122 atoms): 28 to 71 s each on one shared H100.", "checks of the proposed structures with the learned potential PET-MAD and D3(BJ), 5 runs (119 to 122 atoms): 41 to 1,302 s each on 8 vCPUs (AMD EPYC).", "search for the step's paths with the learned potential PET-MAD and D3(BJ) (122 atoms): 5,524 s on 16 vCPUs (Intel Xeon).", "searches for saddles and their ends with a learned potential, and not DFT, 3 runs (122 atoms): 22 to 433 s each on one shared H100.", "single points of a molecule or a capped cluster in HSE06-D3(BJ), ωB97M-V, r²SCAN+rVV10, in a triple-zeta basis, in PySCF, 7 runs (2 to 13 atoms): 5 to 146 s each on 8 vCPUs (AMD EPYC, Intel Xeon)."]}